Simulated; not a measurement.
{"formula": "Na3Mn(BO3)(PO4)", "space_group": "P2_1/m", "property": "effective masses", "method": {"name": "r²SCAN+U without spin–orbit coupling or phonons, as the bare bands' conductivity masses, averaged over each edge's carriers at 300 K", "program": "The DFT code and BoltzTraP2 26.3.1"}, "notes": ["A carrier's mass is the harmonic mean over directions.", "The distance to the next band is the least at one k-point, among the states within 0.1 eV of the edge.", "The masses are averaged over magnetic domains.", "The moments are held in their order, which a real crystal may have lost at 300 K. Another order, even of nearly the same energy, can halve or double a heavy mass.", "Values are capped at 50 mₑ. A heavier mass is only rough, and the interpolation's noise can make it far too light.", "These masses can depend strongly on the U, and with the same U two codes differed by a quarter in one of our tests. Real carriers in such a crystal may hop as small polarons, which are left out.", "The remaining notes are on the crystal's structure and ground state.", "In our tests on oxides, the gap in r²SCAN with a U missed measured ones by 0.5 eV on average, and was about as often too wide as too narrow.", "r²SCAN+U can choose the wrong magnetic order, or give one to a crystal that really has none."], "caution": "Some of these results are doubtful; see the notes after them.", "values": {"electron_mass_mₑ": 38, "electron_masses_by_direction_mₑ": {"along a": 13, "normal to the ab plane": "over 50", "along b": "over 50"}, "electron_density_of_states_mass_mₑ": 18, "effective_density_of_conduction_states_at_300_K_per_cm3": 2e+21, "distance_to_the_next_conduction_band_of_its_spin_eV": 0.01, "hole_mass_mₑ": 8.9, "hole_masses_by_direction_mₑ": {"along b": 3.1, "at 8° from the normal to the bc plane": "over 50", "at 8° from c": "over 50"}, "hole_density_of_states_mass_mₑ": 15, "effective_density_of_valence_states_at_300_K_per_cm3": 1.4e+21, "distance_to_the_next_valence_band_of_its_spin_eV": 0.0}, "structure": {"cell": {"a": 5.111, "b": 6.934, "c": 8.669, "beta": 91.79}, "sites": [["Na", "2e", 0.23, 0.25, 0.078], ["Na", "4f", 0.2562, 0.508, 0.738], ["Mn", "2e", 0.7814, 0.25, 0.6623], ["B", "2e", 0.7238, 0.25, 0.9325], ["P", "2e", 0.2789, 0.25, 0.4172], ["O", "2e", 0.1255, 0.25, 0.5675], ["O", "2e", 0.5223, 0.25, 0.8194], ["O", "2e", 0.5767, 0.25, 0.4646], ["O", "2e", 0.6945, 0.25, 0.0842], ["O", "2e", 0.9642, 0.25, 0.8598], ["O", "4f", 0.2164, 0.0715, 0.319]], "relaxed_in": "r²SCAN+U (U = 1.7 eV on Mn)", "starting_structure": "a calculated one from the Materials Project"}, "ground_state": {"method": "r²SCAN+U", "program": "dft", "energy_above_hull_meV_per_atom": 11, "magnetic_order": "antiferromagnetic"}, "notes_on_the_results": {"notes": ["Electrons: 13.2 mₑ along a, 740 normal to the ab plane and 1100 along b, with a harmonic mean of 38.4. Their density-of-states mass, with all bands and valleys, is 18.2 mₑ. At the edge's own wavevector, the next band of its spin lies 0.02 eV higher. Among the states within 0.1 eV of the edge, that vertical distance falls to about 0.01 eV.", "Holes: 3.11 mₑ along b, 75 at 8° from the normal to the bc plane and 390 at 8° from c, with a harmonic mean of 8.88. Their density-of-states mass, with all bands and valleys, is 14.8 mₑ. At the edge's own wavevector, the next band of its spin lies 0.05 eV lower. Among the states within 0.1 eV of the edge, that vertical distance falls to zero.", "The gap of these bands, 2.11 eV, is well under HSE06's, 3.64, but HSE06 can overstate the gaps of such compounds, so either may be the nearer.", "The magnetic cell is twice as large as the crystal's primitive cell. That folds the bands, so the next band can be the same one, brought from another wavevector."], "on_the_method": {"known_error": "We have no test on magnets or on bands as narrow as its electrons' and holes', whose masses depend strongly on the functional and the U, and whose real carriers often hop as small polarons."}}, "run_times": {"this_property": ["r²SCAN+U single point with band energies, 6 runs (52 atoms, 72 k-points, spin-polarised): from 79 s (bands at 44 k-points) to 8.4 min (bands at 320 k-points) on 16 vCPUs (Intel Xeon), summing to 28 min.", "BoltzTraP2, band interpolation and Boltzmann transport (52 atoms, 8 bands, 340 irreducible k-points): 5 s on 4 vCPUs (AMD EPYC).", "Together these used 7.6 vCPU-hours."]}}